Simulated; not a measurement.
{"material": "amorphous Al₀.₅Si₀.₅N₁.₁₇ on monolayer MoTe₂", "family": "amorphous insulators on monolayer channels", "design": {"channel": "MoTe2", "host": "Al", "guest": "Si", "share": 0.5, "nitrogen": 1}, "what": "one periodic stack of amorphous Al₀.₅Si₀.₅N₁.₁₇ and monolayer MoTe₂, with two interfaces", "formula": "Al43Mo12H8N103Si43Te24", "method": "A stack is periodic, with one perfect trigonal prismatic sheet of 12 formula units between the two faces of a film of the insulator. The film was melted and quenched alone by the learned potential PET-MAD, with every mass set to 25 u, and four hydrogens on each face, which extra anions balance (two H₂O in an oxide). Restraints kept it within 21 Å, the anions apart, and each hydrogen on an anion near its face. That potential, with D3's dispersion, laid the sheet on the film and set the stack's height. Then r²SCAN+rVV10 relaxed its atoms for up to about eight steps at Γ, and r²SCAN at one other k-point lined up the sheet and the film's middle by the potentials at their atoms. The insulator's edges are medians over 5 cells of the glass alone, which PET-MAD quenched and r²SCAN relaxed. They are from PBE0 with 1/ε∞ of exact exchange, in one snapshot of PET-MAD's zero-point and 300 K vibrations. The sheet is cut from the 2H crystal, as r²SCAN+rVV10 relaxes that. Its edges are the free sheet's in HSE06, each moved as spin–orbit coupling moves r²SCAN's. The code is our DFT code, but for the crystal, the spin–orbit shifts and the glass's ε∞, which are VASP's. VASP is version 6.6.1, in our patched build r9 for the channel, and its unpatched build for the permittivity. Stacks and cells of the glass are tested by their structures, with limits of our own, and those that fail are left out of the means. A stack fails if its film flew apart in the melt, if its film is polarised, if it holds a molecule of N₂, or if it partly crystallised. A cell of the glass fails for either of the last two reasons, and also counts as partly crystallised if neighbouring cations' bond-order vectors q₆ overlap by over 0.5 on average. One with a bond between two anions is also run in r²SCAN on 2×2×2 k-points, and fails unless it has a gap of at least 0.5 eV there. Any that fail several tests are counted under only one. The method's own check against measurements was made without these tests. A film counts as polarised if its ions' formal charges, such as −2 for O, add up to a dipole of over 15 e Å, or if its potential varies by over 1 eV with depth. That potential is r²SCAN's at the atoms, less the bulk glass's, averaged over each of six layers 3 Å deep, and without the part that the two surfaces share in the median of this design's films.", "check_against_measurements": {"summary": "This method failed its check, against 20 barriers for holes by photoemission on MoS₂ and WS₂ of one or more layers. A change of insulator was 1.31 eV off (root mean square), where 0.5 was allowed and predicting no change gives 1.28. The values were 1.0 eV off, and the worst, one each of TiO₂ and ZnO, 2.5 eV. Three changes of channel on silica were 0.95 eV off, against 0.57. Six conduction edges by internal photoemission were from 0.4 eV too low to 1.4 eV too high. These figures are from before hydrogen was tethered to the anions in the melt. The channel's gap, which the barrier for electrons subtracts, is unchecked, as are the density, the permittivity and the bonds.", "properties": {}}, "caveats": ["A stack has a gap if r²SCAN gives it over 0.3 eV at its one k-point. The others are averaged in, and the mean is unsound if they are the majority.", "By our own rule, a cell is partly crystallised if its cations' strongest Bragg peak is over half a perfect crystal's. Glassy ones have 0.15 to 0.4 of it, and some lie between.", "The hybrid's gaps of these glasses can miss those of real films by about 2 eV either way. Silica's is 9.9 eV against a measured 8.9 (Afanas'ev and Stesmans, 2000).", "The quick quench leaves defects in some films, such as molecules of water, or silicon with under four anions."], "caution": "Some of these results are doubtful; see the notes after them.", "this_stack": {"electron_barrier_ev": 0.777, "hole_barrier_ev": 2.113, "r2scan_gap_at_one_k_point_ev": 1.424}, "mean_of_all_stacks": {"electron_barrier_ev": 1.534, "hole_barrier_ev": 1.356, "percent_with_a_gap": 75.0}, "stacks_in_the_mean": "8 of 16", "partly_crystallised": false, "strongest_bragg_peak_of_the_cations": 0.173, "closest_pair_across_without_hydrogen": {"atoms": "Te–N", "angstrom": 2.95}, "hydrogens_on_no_anion": 0, "oxygens_with_two_or_more_hydrogens": 0, "silicons_with_under_four_anions": 4, "quench_ps": 14.7, "structure_from_learned_potential": {"lattice_angstrom": [[12.271, 0.0, 0.0], [-6.135, 10.627, 0.0], [0.0, 0.0, 25.478]], "sites_fractional": [["Mo", 0.1716, 0.6519, 0.0603], ["Te", 0.8405, 0.3177, 0.9901], ["Te", 0.8412, 0.3217, 0.1313], ["Mo", 0.3422, 0.987, 0.0591], ["Te", 0.0074, 0.6521, 0.9879], ["Te", 0.0052, 0.6544, 0.1298], ["Mo", 0.1725, 0.153, 0.0588], ["Te", 0.8392, 0.8207, 0.9876], ["Te", 0.8384, 0.8187, 0.1279], ["Mo", 0.3387, 0.4852, 0.0591], ["Te", 0.0063, 0.1541, 0.9888], ["Te", 0.0076, 0.1511, 0.1313], ["Mo", 0.5073, 0.8194, 0.06], ["Te", 0.171, 0.4847, 0.9897], ["Te", 0.174, 0.4864, 0.1316], ["Mo", 0.5063, 0.3203, 0.0601], ["Te", 0.1723, 0.9855, 0.9892], ["Te", 0.173, 0.9845, 0.1273], ["Mo", 0.6729, 0.652, 0.0573], ["Te", 0.3402, 0.319, 0.9884], ["Te", 0.3376, 0.3186, 0.1294], ["Mo", 0.8406, 0.9874, 0.0594], ["Te", 0.5048, 0.6524, 0.9884], ["Te", 0.5078, 0.6502, 0.1288], ["Mo", 0.6745, 0.1541, 0.0616], ["Te", 0.3394, 0.816, 0.99], ["Te", 0.3398, 0.8196, 0.1302], ["Mo", 0.8419, 0.4868, 0.059], ["Te", 0.5121, 0.1566, 0.991], ["Te", 0.505, 0.1533, 0.1316], ["Mo", 0.0045, 0.818, 0.0581], ["Te", 0.674, 0.4847, 0.9881], ["Te", 0.6752, 0.4879, 0.1282], ["Mo", 0.007, 0.319, 0.061], ["Te", 0.673, 0.9876, 0.99], ["Te", 0.6739, 0.9858, 0.1312], ["N", 0.4419, 0.3397, 0.7301], ["Al", 0.6528, 0.2521, 0.6771], ["Si", 0.6323, 0.8578, 0.4891], ["N", 0.4345, 0.9316, 0.4369], ["Si", 0.5009, 0.4382, 0.5848], ["N", 0.5008, 0.4261, 0.2311], ["Al", 0.9998, 0.0515, 0.4983], ["Si", 0.9967, 0.7062, 0.5832], ["N", 0.7296, 0.0588, 0.7714], ["N", 0.7683, 0.2525, 0.569], ["Al", 0.249, 0.7694, 0.5387], ["Al", 0.4247, 0.1846, 0.7448], ["N", 0.5571, 0.1965, 0.5032], ["N", 0.7613, 0.8189, 0.3265], ["Si", 0.2349, 0.1983, 0.5864], ["N", 0.9763, 0.6242, 0.4439], ["N", 0.2414, 0.629, 0.5715], ["N", 0.6918, 0.6294, 0.7244], ["Al", 0.0568, 0.3107, 0.475], ["N", 0.7126, 0.1697, 0.2726], ["N", 0.0338, 0.5758, 0.2535], ["Al", 0.6287, 0.4588, 0.7248], ["N", 0.5822, 0.5303, 0.6375], ["N", 0.6381, 0.4105, 0.5641], ["Al", 0.5001, 0.014, 0.5025], ["Si", 0.3028, 0.7917, 0.7906], ["N", 0.6125, 0.1925, 0.8417], ["N", 0.3969, 0.7032, 0.3853], ["N", 0.1763, 0.9497, 0.3027], ["Si", 0.2642, 0.5613, 0.3632], ["Al", 0.9383, 0.4985, 0.4977], ["N", 0.2086, 0.2733, 0.6353], ["N", 0.2696, 0.4268, 0.3765], ["N", 0.8641, 0.0494, 0.3849], ["Si", 0.9871, 0.4891, 0.7864], ["Si", 0.1495, 0.5961, 0.6315], ["N", 0.6377, 0.994, 0.5047], ["N", 0.6759, 0.0081, 0.6119], ["Si", 0.2382, 0.9529, 0.84], ["Al", 0.3017, 0.9632, 0.4258], ["Al", 0.8375, 0.743, 0.3646], ["Si", 0.8556, 0.1644, 0.4243], ["N", 0.9174, 0.1887, 0.5958], ["Al", 0.6955, 0.677, 0.7918], ["Si", 0.7287, 0.9146, 0.3681], ["N", 0.0882, 0.7061, 0.6373], ["Al", 0.2259, 0.9634, 0.5509], ["Si", 0.0105, 0.0491, 0.3821], ["N", 0.278, 0.3727, 0.2673], ["N", 0.8692, 0.4381, 0.3573], ["N", 0.1573, 0.8224, 0.4014], ["N", 0.0127, 0.4588, 0.638], ["Si", 0.3673, 0.3031, 0.259], ["N", 0.2791, 0.0517, 0.4876], ["Al", 0.0186, 0.813, 0.4596], ["Al", 0.8901, 0.8463, 0.6599], ["N", 0.7335, 0.4273, 0.6737], ["Si", 0.6595, 0.2736, 0.4466], ["N", 0.6586, 0.8206, 0.4247], ["N", 0.2635, 0.6239, 0.6774], ["Al", 0.8514, 0.2109, 0.7438], ["N", 0.4975, 0.7723, 0.6088], ["N", 0.3507, 0.1232, 0.8103], ["N", 0.7943, 0.2378, 0.6801], ["Si", 0.651, 0.4922, 0.2458], ["Si", 0.4989, 0.6973, 0.7747], ["N", 0.3506, 0.0221, 0.8911], ["Si", 0.631, 0.2576, 0.5655], ["N", 0.9977, 0.9172, 0.2225], ["N", 0.9669, 0.5843, 0.7362], ["Si", 0.6449, 0.6965, 0.291], ["N", 0.6954, 0.4527, 0.7919], ["N", 0.4244, 0.943, 0.7785], ["N", 0.3318, 0.0518, 0.6966], ["N", 0.715, 0.1753, 0.4248], ["Al", 0.5584, 0.598, 0.4968], ["N", 0.8474, 0.3446, 0.7763], ["Al", 0.2043, 0.1383, 0.804], ["N", 0.9459, 0.7189, 0.3154], ["N", 0.8781, 0.7415, 0.6013], ["N", 0.1049, 0.1432, 0.5505], ["N", 0.2206, 0.8035, 0.8428], ["Al", 0.5759, 0.4745, 0.3835], ["Al", 0.4378, 0.7755, 0.3051], ["Al", 0.5872, 0.0684, 0.7822], ["N", 0.7216, 0.6312, 0.5099], ["N", 0.0498, 0.3712, 0.3095], ["N", 0.229, 0.429, 0.4804], ["N", 0.5017, 0.6881, 0.7069], ["N", 0.5475, 0.1307, 0.3403], ["N", 0.9762, 0.3103, 0.4134], ["Si", 0.7612, 0.9444, 0.7778], ["N", 0.4542, 0.5253, 0.5515], ["Si", 0.9746, 0.8704, 0.7842], ["N", 0.1128, 0.4757, 0.7747], ["N", 0.9386, 0.8765, 0.5007], ["Al", 0.952, 0.3555, 0.5818], ["N", 0.3523, 0.6837, 0.7824], ["Al", 0.5003, 0.9546, 0.6098], ["N", 0.7247, 0.8107, 0.6529], ["Al", 0.7139, 0.2967, 0.3122], ["N", 0.1094, 0.9626, 0.8216], ["Si", 0.5847, 0.0399, 0.2968], ["N", 0.7111, 0.8341, 0.544], ["Si", 0.6623, 0.8601, 0.6058], ["N", 0.4923, 0.5258, 0.4345], ["N", 0.2834, 0.4372, 0.7364], ["N", 0.5485, 0.163, 0.6189], ["Si", 0.6175, 0.6635, 0.678], ["Si", 0.3916, 0.7678, 0.445], ["N", 0.5804, 0.3173, 0.4024], ["Si", 0.4209, 0.7432, 0.6694], ["N", 0.3973, 0.268, 0.5764], ["Al", 0.5783, 0.0365, 0.3942], ["N", 0.3782, 0.9337, 0.556], ["N", 0.2947, 0.6063, 0.2969], ["N", 0.2373, 0.6974, 0.4699], ["N", 0.3181, 0.0989, 0.3895], ["Al", 0.2499, 0.1209, 0.3238], ["N", 0.8907, 0.5604, 0.5543], ["N", 0.3467, 0.2887, 0.4584], ["Al", 0.4111, 0.6482, 0.5612], ["Al", 0.8592, 0.5902, 0.7987], ["N", 0.9856, 0.8865, 0.3883], ["N", 0.5066, 0.5705, 0.808], ["Al", 0.4023, 0.5325, 0.2805], ["Al", 0.3886, 0.1279, 0.6297], ["N", 0.614, 0.9473, 0.3438], ["Al", 0.0394, 0.159, 0.6147], ["N", 0.1096, 0.7965, 0.5354], ["Al", 0.5285, 0.6659, 0.3949], ["N", 0.0006, 0.2152, 0.7397], ["N", 0.2655, 0.1462, 0.2417], ["N", 0.5883, 0.2057, 0.7435], ["Si", 0.7509, 0.5141, 0.5204], ["Al", 0.9007, 0.5501, 0.2953], ["Si", 0.0767, 0.8462, 0.3463], ["Si", 0.0724, 0.7293, 0.7059], ["Si", 0.1518, 0.014, 0.6806], ["Al", 0.1348, 0.3347, 0.7786], ["Al", 0.161, 0.3085, 0.322], ["N", 0.0217, 0.4217, 0.5174], ["Si", 0.8174, 0.7771, 0.5387], ["N", 0.2165, 0.796, 0.7357], ["Si", 0.4616, 0.1358, 0.8537], ["Si", 0.0118, 0.0899, 0.7242], ["N", 0.8614, 0.7362, 0.8101], ["N", 0.4132, 0.2754, 0.3207], ["Al", 0.4152, 0.2252, 0.5047], ["N", 0.7492, 0.5844, 0.3914], ["N", 0.4325, 0.8893, 0.6734], ["Si", 0.3531, 0.9278, 0.7159], ["Si", 0.3281, 0.4143, 0.4381], ["Al", 0.7876, 0.1148, 0.5345], ["Si", 0.2486, 0.5551, 0.739], ["Si", 0.244, 0.1404, 0.4407], ["N", 0.4559, 0.9145, 0.2699], ["Al", 0.8908, 0.7847, 0.2595], ["N", 0.1271, 0.5624, 0.3818], ["Si", 0.468, 0.207, 0.3614], ["Al", 0.7352, 0.5351, 0.6237], ["Al", 0.1321, 0.5123, 0.2706], ["Al", 0.38, 0.4087, 0.7863], ["N", 0.1703, 0.1268, 0.7298], ["N", 0.5296, 0.7168, 0.2624], ["N", 0.7273, 0.6547, 0.2485], ["Al", 0.8905, 0.4373, 0.6876], ["Si", 0.9999, 0.4107, 0.3646], ["Si", 0.1398, 0.0031, 0.2466], ["N", 0.4726, 0.7336, 0.4938], ["Si", 0.7831, 0.1593, 0.6257], ["N", 0.9083, 0.1424, 0.486], ["N", 0.9074, 0.9637, 0.7654], ["N", 0.0283, 0.8503, 0.7102], ["N", 0.7731, 0.425, 0.4682], ["N", 0.7334, 0.4357, 0.2748], ["N", 0.9994, 0.0226, 0.6613], ["N", 0.2322, 0.2917, 0.8211], ["Al", 0.1887, 0.5358, 0.5087], ["N", 0.5411, 0.5808, 0.3337], ["N", 0.095, 0.11, 0.4386], ["Si", 0.8364, 0.5196, 0.4079], ["N", 0.2189, 0.0464, 0.6122], ["N", 0.1097, 0.1393, 0.3341], ["Al", 0.286, 0.3136, 0.6972], ["Si", 0.127, 0.6742, 0.4203], ["N", 0.6493, 0.804, 0.7967], ["N", 0.9702, 0.5647, 0.8387], ["Si", 0.6945, 0.3151, 0.7926], ["H", 0.7821, 0.1719, 0.2507], ["H", 0.5458, 0.7611, 0.2272], ["H", 0.3872, 0.926, 0.2535], ["H", 0.0819, 0.6677, 0.2425], ["H", 0.3607, 0.9648, 0.9168], ["H", 0.1294, 0.7281, 0.845], ["H", 0.9514, 0.5255, 0.8749], ["H", 0.4938, 0.5807, 0.8471]]}, "structure_after_r2scan": {"lattice_angstrom": [[12.271, 0.0, 0.0], [-6.135, 10.627, 0.0], [0.0, 0.0, 25.478]], "sites_fractional": [["Mo", 0.1733, 0.6513, 0.0589], ["Te", 0.844, 0.3165, 0.988], ["Te", 0.8444, 0.3181, 0.131], ["Mo", 0.3475, 0.9845, 0.0574], ["Te", 0.0084, 0.6491, 0.9867], ["Te", 0.0076, 0.6532, 0.1293], ["Mo", 0.1741, 0.1523, 0.0577], ["Te", 0.8404, 0.8176, 0.9855], ["Te", 0.8387, 0.815, 0.127], ["Mo", 0.3424, 0.4833, 0.0576], ["Te", 0.0086, 0.1512, 0.9869], ["Te", 0.009, 0.1481, 0.1305], ["Mo", 0.5085, 0.8148, 0.0582], ["Te", 0.1727, 0.4826, 0.9886], ["Te", 0.1757, 0.4842, 0.1293], ["Mo", 0.5066, 0.3163, 0.0595], ["Te", 0.1733, 0.9825, 0.9891], ["Te", 0.176, 0.9808, 0.125], ["Mo", 0.6737, 0.6511, 0.0561], ["Te", 0.3426, 0.3167, 0.9869], ["Te", 0.3388, 0.3165, 0.1285], ["Mo", 0.8445, 0.9845, 0.0578], ["Te", 0.5069, 0.6494, 0.9859], ["Te", 0.5087, 0.648, 0.1278], ["Mo", 0.6782, 0.154, 0.0599], ["Te", 0.3422, 0.8134, 0.9886], ["Te", 0.3429, 0.8169, 0.1291], ["Mo", 0.8467, 0.4835, 0.0586], ["Te", 0.5152, 0.1562, 0.9898], ["Te", 0.5088, 0.1507, 0.1307], ["Mo", 0.003, 0.8126, 0.0569], ["Te", 0.6764, 0.4818, 0.9883], ["Te", 0.6783, 0.486, 0.1271], ["Mo", 0.0074, 0.3141, 0.0593], ["Te", 0.6757, 0.9856, 0.9886], ["Te", 0.6764, 0.9829, 0.129], ["N", 0.4408, 0.3388, 0.7314], ["Al", 0.6522, 0.2539, 0.6784], ["Si", 0.6326, 0.8605, 0.4909], ["N", 0.4361, 0.9333, 0.4375], ["Si", 0.4996, 0.4394, 0.5856], ["N", 0.5, 0.4351, 0.2337], ["Al", 0.0008, 0.0534, 0.4986], ["Si", 0.9969, 0.7075, 0.5838], ["N", 0.7271, 0.0577, 0.7708], ["N", 0.7672, 0.2537, 0.5697], ["Al", 0.2503, 0.7716, 0.5394], ["Al", 0.4239, 0.1838, 0.7469], ["N", 0.557, 0.1987, 0.504], ["N", 0.7586, 0.8201, 0.328], ["Si", 0.234, 0.1979, 0.5875], ["N", 0.9764, 0.6255, 0.4426], ["N", 0.2413, 0.6306, 0.5723], ["N", 0.6874, 0.6268, 0.7265], ["Al", 0.055, 0.3151, 0.4747], ["N", 0.7116, 0.1685, 0.2707], ["N", 0.0385, 0.5758, 0.2537], ["Al", 0.6263, 0.4571, 0.7266], ["N", 0.5813, 0.5322, 0.6379], ["N", 0.6372, 0.4131, 0.5643], ["Al", 0.5013, 0.0164, 0.5034], ["Si", 0.2999, 0.7904, 0.7918], ["N", 0.6104, 0.1889, 0.8423], ["N", 0.3967, 0.7036, 0.3859], ["N", 0.1781, 0.9511, 0.3013], ["Si", 0.265, 0.561, 0.3629], ["Al", 0.9383, 0.5029, 0.4972], ["N", 0.2082, 0.2737, 0.6363], ["N", 0.2677, 0.4259, 0.3777], ["N", 0.8649, 0.0502, 0.3852], ["Si", 0.9842, 0.4869, 0.7871], ["Si", 0.1489, 0.5968, 0.6319], ["N", 0.6384, 0.9963, 0.508], ["N", 0.6746, 0.0083, 0.616], ["Si", 0.236, 0.9504, 0.8413], ["Al", 0.3017, 0.9638, 0.4259], ["Al", 0.8374, 0.7423, 0.3613], ["Si", 0.8562, 0.1658, 0.424], ["N", 0.9157, 0.1895, 0.5958], ["Al", 0.6929, 0.6764, 0.7937], ["Si", 0.728, 0.9163, 0.3688], ["N", 0.085, 0.7044, 0.6388], ["Al", 0.2248, 0.9641, 0.551], ["Si", 0.0111, 0.0498, 0.3818], ["N", 0.2768, 0.3729, 0.2676], ["N", 0.8684, 0.4389, 0.3561], ["N", 0.1592, 0.8234, 0.3996], ["N", 0.0124, 0.4593, 0.6379], ["Si", 0.3664, 0.3041, 0.2582], ["N", 0.28, 0.0524, 0.4878], ["Al", 0.0124, 0.8161, 0.4549], ["Al", 0.8907, 0.8477, 0.6604], ["N", 0.732, 0.429, 0.6745], ["Si", 0.659, 0.2757, 0.447], ["N", 0.6565, 0.8246, 0.4261], ["N", 0.2623, 0.6232, 0.6779], ["Al", 0.8503, 0.2114, 0.7444], ["N", 0.4977, 0.7737, 0.61], ["N", 0.3511, 0.1256, 0.8127], ["N", 0.7958, 0.2424, 0.6807], ["Si", 0.6533, 0.4957, 0.2422], ["Si", 0.4969, 0.6965, 0.7755], ["N", 0.3493, 0.0156, 0.8913], ["Si", 0.6304, 0.2603, 0.5664], ["N", 0.0028, 0.9168, 0.2197], ["N", 0.9636, 0.5823, 0.7368], ["Si", 0.6465, 0.699, 0.2908], ["N", 0.694, 0.4504, 0.7932], ["N", 0.4214, 0.9417, 0.779], ["N", 0.3286, 0.0511, 0.6981], ["N", 0.7146, 0.1762, 0.4265], ["Al", 0.5563, 0.5995, 0.497], ["N", 0.8456, 0.3414, 0.7794], ["Al", 0.2036, 0.1376, 0.8056], ["N", 0.9474, 0.7198, 0.3131], ["N", 0.8775, 0.7427, 0.6019], ["N", 0.1043, 0.1433, 0.5516], ["N", 0.2159, 0.8001, 0.8434], ["Al", 0.5761, 0.4769, 0.3834], ["Al", 0.4356, 0.7728, 0.3033], ["Al", 0.5846, 0.0671, 0.7833], ["N", 0.7194, 0.6333, 0.5103], ["N", 0.0506, 0.3714, 0.3094], ["N", 0.2266, 0.429, 0.4814], ["N", 0.5, 0.6873, 0.7079], ["N", 0.5518, 0.1353, 0.34], ["N", 0.9747, 0.3124, 0.4131], ["Si", 0.7592, 0.9439, 0.7777], ["N", 0.4528, 0.5257, 0.5516], ["Si", 0.9729, 0.8697, 0.7847], ["N", 0.1105, 0.475, 0.7746], ["N", 0.9382, 0.8774, 0.5004], ["Al", 0.9508, 0.357, 0.5816], ["N", 0.3503, 0.6829, 0.7829], ["Al", 0.4989, 0.9479, 0.6099], ["N", 0.725, 0.8113, 0.6555], ["Al", 0.7138, 0.2974, 0.3085], ["N", 0.1088, 0.9614, 0.8214], ["Si", 0.5845, 0.0401, 0.2963], ["N", 0.7138, 0.8388, 0.5461], ["Si", 0.6638, 0.8625, 0.6083], ["N", 0.4909, 0.5274, 0.4348], ["N", 0.282, 0.4365, 0.7374], ["N", 0.5496, 0.1686, 0.6203], ["Si", 0.6166, 0.663, 0.6794], ["Si", 0.3923, 0.7687, 0.4456], ["N", 0.5779, 0.3183, 0.4035], ["Si", 0.4195, 0.7429, 0.6707], ["N", 0.3966, 0.2688, 0.5772], ["Al", 0.5792, 0.0392, 0.394], ["N", 0.3798, 0.9357, 0.557], ["N", 0.297, 0.6047, 0.2967], ["N", 0.2372, 0.6987, 0.4703], ["N", 0.3189, 0.0998, 0.3894], ["Al", 0.2504, 0.1212, 0.3223], ["N", 0.8906, 0.5637, 0.5539], ["N", 0.3452, 0.2892, 0.4592], ["Al", 0.4106, 0.6488, 0.5622], ["Al", 0.8567, 0.5885, 0.7996], ["N", 0.9854, 0.8852, 0.3869], ["N", 0.5051, 0.5705, 0.8098], ["Al", 0.4085, 0.5315, 0.278], ["Al", 0.3882, 0.1272, 0.6306], ["N", 0.6147, 0.9499, 0.3441], ["Al", 0.0385, 0.1604, 0.6155], ["N", 0.1115, 0.7972, 0.5378], ["Al", 0.5293, 0.6681, 0.3944], ["N", 0.9996, 0.2158, 0.7401], ["N", 0.2674, 0.1477, 0.2408], ["N", 0.5871, 0.2047, 0.7444], ["Si", 0.7502, 0.5169, 0.5205], ["Al", 0.9029, 0.5504, 0.2933], ["Si", 0.0784, 0.8464, 0.3443], ["Si", 0.0698, 0.7275, 0.7069], ["Si", 0.1523, 0.0146, 0.6821], ["Al", 0.1335, 0.3347, 0.7795], ["Al", 0.1613, 0.3089, 0.3221], ["N", 0.0199, 0.4247, 0.5173], ["Si", 0.8172, 0.7788, 0.5391], ["N", 0.2139, 0.7942, 0.7365], ["Si", 0.4601, 0.1333, 0.856], ["Si", 0.0113, 0.0908, 0.7251], ["N", 0.8596, 0.7352, 0.8103], ["N", 0.4141, 0.2744, 0.3194], ["Al", 0.4139, 0.2257, 0.5053], ["N", 0.7504, 0.5861, 0.3906], ["N", 0.4286, 0.8879, 0.6738], ["Si", 0.3503, 0.9265, 0.7167], ["Si", 0.3261, 0.4147, 0.4388], ["Al", 0.7905, 0.1199, 0.5341], ["Si", 0.2472, 0.5544, 0.7396], ["Si", 0.2449, 0.1409, 0.4403], ["N", 0.4544, 0.9146, 0.2708], ["Al", 0.8959, 0.7819, 0.2548], ["N", 0.128, 0.563, 0.3816], ["Si", 0.4684, 0.2084, 0.361], ["Al", 0.7336, 0.5367, 0.6242], ["Al", 0.1356, 0.5097, 0.2689], ["Al", 0.3783, 0.408, 0.7878], ["N", 0.1698, 0.1275, 0.7311], ["N", 0.5318, 0.7191, 0.2617], ["N", 0.7298, 0.6576, 0.2485], ["Al", 0.8895, 0.4384, 0.6866], ["Si", 0.0001, 0.4124, 0.3636], ["Si", 0.1453, 0.0034, 0.2437], ["N", 0.4727, 0.7356, 0.4954], ["Si", 0.7814, 0.1607, 0.6264], ["N", 0.9105, 0.1457, 0.4857], ["N", 0.9067, 0.9641, 0.7664], ["N", 0.0267, 0.85, 0.7109], ["N", 0.7725, 0.4276, 0.4682], ["N", 0.7352, 0.4377, 0.2719], ["N", 0.9991, 0.0237, 0.6623], ["N", 0.2297, 0.2908, 0.8218], ["Al", 0.188, 0.5377, 0.5092], ["N", 0.5424, 0.5827, 0.3337], ["N", 0.0948, 0.1062, 0.4386], ["Si", 0.8361, 0.5197, 0.4067], ["N", 0.2188, 0.0462, 0.6132], ["N", 0.1114, 0.1407, 0.3346], ["Al", 0.2843, 0.3116, 0.6987], ["Si", 0.1278, 0.6755, 0.4197], ["N", 0.6475, 0.804, 0.7971], ["N", 0.9691, 0.5646, 0.839], ["Si", 0.6931, 0.3125, 0.7947], ["H", 0.7766, 0.1699, 0.2461], ["H", 0.5514, 0.7637, 0.2264], ["H", 0.393, 0.9242, 0.2476], ["H", 0.0854, 0.6663, 0.2408], ["H", 0.3578, 0.9581, 0.9175], ["H", 0.1242, 0.7242, 0.8448], ["H", 0.9529, 0.5273, 0.8755], ["H", 0.4909, 0.5817, 0.8486]]}, "definitions": "The barrier for holes is the channel's valence edge less the insulator's, and that for electrons is the insulator's conduction edge less the channel's. By our own rule, the glass's valence edge passes over one filled level for every 20 anions, which in oxides usually puts it 0.2 to 0.7 eV under the highest, and with nitrogen can put it further. Its conduction edge passes over up to as many empty levels that are spread over fewer than ten atoms.", "notes_on_the_results": {"caveats": ["The barriers rest on the dipoles of the film's faces, which the potential and the assumed amount of hydrogen set, and the standard errors leave that out. The potential feels no long-range field, and nothing keeps a film unpolarised. So a stack's barriers are for the film's middle, between faces whose own can differ by up to 1 eV in the stacks that count. An insulator that is grown on a sheet may meet it quite differently, and its screening of the sheet's gap isn't included."]}, "run_times": ["r²SCAN and HSE06 on the channel in our DFT code, 2 runs (3 to 12 atoms): 17 to 235 s each on 16 vCPUs (AMD EPYC, Intel Xeon).", "melt, quench and vibrations of the glass with PET-MAD, 6 runs (130 atoms): 1,259 to 3,785 s each on 4 vCPUs (AMD EPYC, Intel Xeon).", "r²SCAN relaxation of the glass in our DFT code, 5 runs (130 atoms): 117 to 394 s each on 16 vCPUs (AMD EPYC, Intel Xeon).", "levels of the glass in our DFT code, once with HSE06 and twice with dielectric-dependent PBE0, 5 runs (130 atoms): 137 to 277 s each on 16 vCPUs (AMD EPYC, Intel Xeon).", "r²SCAN relaxation of the glass in our DFT code, with no result: 255 s on 16 vCPUs (Intel Xeon).", "melt and quench of the film with PET-MAD, 16 runs (197 atoms): 2,802 to 4,890 s each on 4 vCPUs (AMD EPYC).", "relaxation of the sheet on the film with PET-MAD and D3, 16 runs (233 atoms): 451 to 1,094 s each on 4 vCPUs (AMD EPYC).", "r²SCAN+rVV10 relaxation of the stack in our DFT code, 16 runs (233 atoms): 116 to 344 s each on 16 vCPUs (AMD EPYC, Intel Xeon)."]}